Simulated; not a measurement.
{"formula": "La3VN5", "space_group": "I4/mcm", "property": "relaxed structure and formation energy", "method": {"name": "r²SCAN", "program": "dft", "known_error": "On compounds other than oxides and halides in our tests, it missed measured formation enthalpies by 0.06 eV per atom and volumes by 1.6% on average. Its competing phases and elements may have used any of our builds. Put on one zero, their energies agreed within 0.13 meV per atom in nine of ten, but about one magnetic run in fifty ended in another state."}, "notes": ["A learned potential took the relaxation's first steps, and DFT finished it. No distortion of lower symmetry was looked for, except any that an order of spins or orbitals brings, so the crystal may be unstable against one.", "The hull is built from a list of measured and predicted phases of these elements, in the same method. Most of those were relaxed by a learned potential and then loosely by DFT, which in a few left the potential's cell as it was.", "In our tests the cohesive energies of 22 transition metals missed by 0.4 eV per atom on average, and a compound carries its elements' errors in proportion.", "The states at the Fermi level are averaged over about 0.1 eV.", "A label such as La1 counts that element's sites, in the structure's order.", "The formation energy is relative to double hcp La, bcc V and N₂ molecules.", "Our list of phases has no other structure of this formula, so none was compared.", "r²SCAN can give a metal moments that are too large, or that the real one lacks, and can choose the wrong order."], "values": {"formation_energy_eV_per_atom": -1.431, "energy_above_hull_meV_per_atom": 20, "cohesive_energy_eV_per_atom": 5.92, "band_gap_eV": 0.0, "states_at_fermi_level_per_eV_per_atom": 0.38, "unenhanced_sommerfeld_coefficient_mJ_per_K2_per_mol_of_atoms": 0.9, "density_g_per_cm3": 6.6, "volume_Å3_per_atom": 15.04, "magnetic_order": "ferromagnetic", "kind_of_order_is_decided_in_this_method": true, "net_moment_μB_per_formula_unit": 0.98, "dimensions_of_bonding": 3, "is_polar": false, "nearest_neighbours_Å": {"V–N": 1.79, "La–N": 2.48}, "neighbours": {"La1": "10 N (2 at 2.85 and 8 at 2.87 Å), 4 V at 3.45 Å and 8 La at 3.82 Å", "La2": "8 N (2 at 2.48, 2 at 2.55 and 4 at 2.81 Å), 2 V at 3.32 Å and 9 La (1 at 3.40, 4 at 3.60 and 4 at 3.82 Å)", "V": "4 N at 1.79 Å and 8 La (4 at 3.32 and 4 at 3.45 Å) [VN₄ tetrahedron, angles 103 to 113°]", "N1": "6 La (4 at 2.55 and 2 at 2.85 Å)", "N2": "1 V at 1.79 Å and 5 La (1 at 2.48, 2 at 2.81 and 2 at 2.87 Å)"}, "lowest_mixture_of_other_formulas": [{"formula": "La3V2N6", "space_group": "I4/mmm", "share_of_atoms": 0.611, "formation_energy_eV_per_atom": -1.533, "structure_is_from": "the Materials Project"}, {"formula": "LaN", "space_group": "I4mm", "share_of_atoms": 0.222, "formation_energy_eV_per_atom": -1.531, "structure_is_from": "our own calculations"}, {"formula": "LaN2", "space_group": "C2/c", "share_of_atoms": 0.167, "formation_energy_eV_per_atom": -1.047, "structure_is_from": "OQMD"}], "energy_above_that_mixture_meV_per_atom": 20}, "structure": {"cell": {"a": 6.893, "c": 11.396}, "sites": [["La", "4a", 0, 0, 0.25], ["La", "8h", 0.1745, 0.6745, 0], ["V", "4b", 0, 0.5, 0.25], ["N", "4c", 0, 0, 0], ["N", "16l", 0.1442, 0.6442, 0.3477]], "relaxed_in": "r²SCAN", "before_relaxation": {"source": "a calculated one from the Alexandria database", "space_group": "I4/mcm", "cell": {"a": 6.906, "c": 11.44}, "sites": [["La", "4a", 0, 0, 0.25], ["La", "8h", 0.1749, 0.6749, 0], ["V", "4b", 0, 0.5, 0.25], ["N", "4c", 0, 0, 0], ["N", "16l", 0.1452, 0.6452, 0.3481]]}}, "notes_on_the_results": {"notes": ["Through its 10 N, La1 shares faces with 8 La, edges with 4 La and 4 V, and corners with 10 La. Through its 8 N, La2 shares faces with 9 La, edges with 2 V, and corners with 6 La and 2 V. Through its 4 N, V shares edges with 8 La, and corners with 4 La.", "The LaN in the mixture lies 12 meV per atom below a measured form, which is in space group Fm-3m (COD 1537959)."]}, "run_times": {"relaxation_and_ground_state": ["The learned potential PET-OMat, first guess at the structure, which DFT may not use (18 atoms): 9 s on 4 vCPUs (AMD EPYC).", "r²SCAN single point, 2 runs (18 atoms): 15 s (32 k-points, spin-polarised) and 15 s (200 k-points, light settings) on 4 vCPUs (AMD EPYC).", "r²SCAN single point, 11 runs (spin-polarised): from 10 s (18 atoms, 6×6×6 k-mesh, light settings) to 2.8 min (72 atoms, 64 k-points, light settings) on 16 vCPUs (AMD EPYC), summing to 7.5 min.", "r²SCAN relaxation (18 atoms, 144 k-points, spin-polarised, 6 steps): 18 s on 16 vCPUs (AMD EPYC).", "r²SCAN single point, 2 runs (spin-polarised, light settings): 30 s (18 atoms, 200 k-points) and 33 s (36 atoms, 100 k-points) on 16 vCPUs (AMD EPYC).", "r²SCAN single point with band energies, 2 runs (18 atoms, 300 k-points, spin-polarised): 14 s (bands at 7 k-points) and 35 s (bands at 90 k-points) on 16 vCPUs (AMD EPYC).", "Together these used 2.6 vCPU-hours."]}}